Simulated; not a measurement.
{"material": "amorphous SiO₂/largely crystalline HfO₂ with an oxide layer of 50% Cs and 50% Gd", "family": "dipole layers between amorphous silica and largely crystalline hafnia", "design": {"dopant": "Gd", "codopant": "Cs", "share": 50}, "added_cations_1e14_per_cm2": {"Cs": 3.63, "Gd": 3.63}, "method": "Learned potentials made this structure. NEP89 quenched the two films, and PET-MAD relaxed them, and then, with every mass set to 25 u, melted the middle of the stack at 5000 K, held it at 3200 K for 4.5 ps, cooled it to 1400 K in 9 ps and then to 100 K, and relaxed it. r²SCAN in VASP at 420 eV (PAW, Γ point, dipole correction) then relaxed it for up to 12 steps, towards 0.12 eV/Å. Atoms tagged 0 stayed where the potentials put them, and those tagged 2 moved as one body. A threshold shift is the vacuum step of a blank, which is the same stack with a layer of HfO₂, less this stack's. The learned potential is poor for open 4f shells, so it melted Y in place of Gd, and only the DFT relaxation tells the two apart. There Gd is trivalent, with its 4f electrons held in the core, so their levels are left out of the gap. Our DFT code has no PAW file of Eu, Gd or Yb with 4f in the core, so VASP calculated these cells. The undoped ones are our DFT code's.", "check_against_measurements": "This method missed its check: for six elements, differences between mean shifts were 0.32 V off, where 0.25 was allowed and predicting no change gives 0.44. That supports a large change's direction, and not its size. The other quantities are unchecked. No measured shift was compared for Cs. Measured with Gd alone, in other stacks: about −0.35 V from a cap of unknown dose, though +0.11 V without the gate's silicon overlayer (Caraveo-Frescas et al., Applied Physics Letters, 2012).", "limits": "There is no silicon channel, gate metal or fixed charge, and the layer was put at the interface by hand. The potentials have no explicit long-range electrostatics. PET-MAD's energies favour large dipoles more than r²SCAN's do, so it probably exaggerates differences between layers. The slab's free faces can set its gap. The melt's height is fixed by an assumed volume for each oxide, which the added thickness mostly repeats.", "note": "This is one small glass. Its step scatters from glass to glass by 0.6 to 1.2 V, depending on the layer, so only the mean of many is a prediction. A state's shares are of its weight inside VASP's PAW spheres, and another division would give other shares.", "zero_of_the_shifts": "The blank only adds HfO₂ to HfO₂, which should shift nothing, yet its vacuum step lies 0.26 ± 0.05 V from that of the stack with no layer, for an unknown cause. So the zero of these shifts is unsure by about that much, and those from the blank were mostly more negative than the measured ones.", "threshold_shift_of_all_cells_V": {"mean": -1.103, "standard_error": 0.09, "cells": 126, "mean_from_the_stack_with_no_layer": -0.842}, "r2SCAN": {"vacuum_step_hafnia_less_silica_eV": -0.877, "slab_gap_eV": 4.191, "highest_filled_state_shares": {"O": 0.89, "Si": 0.0, "Hf": 0.06, "Gd": 0.04, "Cs": 0.01}, "lowest_empty_state_shares": {"O": 0.15, "Si": 0.0, "Hf": 0.81, "Gd": 0.03, "Cs": 0.01}, "threshold_shift_V": -0.913, "largest_force_left_eV_per_angstrom": 0.234, "dopants": {"Cs": {"effective_coordination_number": 6.54, "oxygen_bond_angstrom": 3.182, "share_of_its_oxygens_on_Si": 0.65, "share_of_its_oxygens_on_Hf": 0.35}, "Gd": {"effective_coordination_number": 4.71, "oxygen_bond_angstrom": 2.236, "share_of_its_oxygens_on_Si": 0.47, "share_of_its_oxygens_on_Hf": 0.53}}, "Si_O_Si_bridges": 43, "oxygens_on_one_Si": 10, "O_O_bonds": 0}, "structure_from_the_learned_potentials": {"cell_angstrom": [10.5, 10.5, 30.0], "elements": "O O Si O Si O Si O O O O Si O Si O O Si O O O O O O Si O O O O Si O O O Si Si Si O O Si O O Si O Si O O Si Si O O Si O Si Si O Si Si O O O O O O O O O O O Si O O Si Si Hf O O Hf O Hf Hf O O O O O O Hf O Hf O O O O O Hf Hf O Hf Hf O O Hf Hf O O Hf Hf Hf O O Hf O Hf O O O O O O Hf Hf O O O Hf O Hf O O O O O O O O O O O O Hf O O O Hf Hf Gd O Gd O Gd O Gd Cs Cs O O O O Cs Cs O", "tags": "1110001100010010101011111100111101111010010011000101000010111001101101012222221122122222112122221221112112112121112222121212112111211111211211211111111111111111", "positions_angstrom": [[7.296, 2.939, 10.669], [3.198, 5.68, 10.097], [0.08, 5.425, 12.088], [10.055, 2.446, 9.121], [4.059, 4.326, 6.171], [10.076, 6.903, 7.962], [2.356, 6.789, 10.898], [8.24, 1.345, 12.676], [9.13, 8.247, 6.084], [6.52, 6.773, 7.925], [8.006, 0.011, 6.016], [4.447, 8.876, 10.718], [5.602, 4.932, 6.105], [1.937, 6.441, 5.863], [1.297, 7.485, 9.902], [5.473, 0.71, 6.753], [9.963, 6.197, 17.044], [7.048, 4.171, 8.157], [7.098, 5.457, 10.585], [9.766, 10.467, 7.869], [9.338, 0.39, 10.342], [5.555, 7.953, 10.028], [3.73, 9.63, 9.475], [2.976, 0.57, 9.531], [4.972, 3.913, 9.778], [9.433, 6.538, 11.806], [3.003, 5.303, 5.325], [2.064, 6.485, 7.488], [9.414, 0.662, 13.583], [6.483, 7.613, 15.362], [2.132, 3.39, 9.542], [10.01, 6.728, 18.642], [3.913, 1.186, 6.597], [7.916, 6.754, 11.218], [6.611, 4.123, 9.762], [4.97, 9.934, 11.81], [1.554, 6.178, 12.162], [9.46, 9.825, 6.379], [7.351, 3.667, 13.358], [7.665, 1.368, 8.21], [1.809, 9.397, 6.12], [8.082, 7.755, 9.926], [6.841, 5.403, 7.102], [6.835, 9.361, 8.129], [8.818, 10.007, 14.553], [0.617, 3.173, 10.134], [6.793, 7.977, 8.984], [0.389, 10.054, 5.595], [3.007, 0.001, 5.888], [4.347, 0.945, 12.171], [3.948, 2.685, 5.878], [3.463, 4.321, 9.251], [1.074, 7.456, 8.323], [0.328, 6.162, 5.558], [9.141, 1.09, 8.885], [9.542, 6.713, 6.436], [3.463, 0.939, 13.466], [3.537, 4.511, 7.651], [3.682, 1.415, 10.727], [5.659, 1.908, 12.405], [0.087, 4.585, 10.682], [3.166, 1.264, 8.043], [1.465, 8.93, 7.683], [0.614, 2.177, 11.418], [3.402, 7.875, 11.496], [2.218, 7.992, 5.358], [0.035, 10.461, 12.578], [7.154, 2.5, 12.253], [8.254, 5.712, 6.322], [1.463, 0.19, 10.068], [6.946, 0.243, 7.259], [0.272, 0.615, 11.099], [9.812, 8.818, 24.238], [2.808, 2.321, 22.669], [8.057, 4.725, 24.665], [8.061, 0.911, 23.15], [9.806, 2.323, 22.666], [4.559, 0.911, 23.153], [4.588, 5.177, 19.3], [8.021, 1.161, 21.088], [2.809, 7.568, 22.653], [1.06, 9.963, 24.67], [3.071, 9.273, 19.473], [8.063, 9.967, 24.671], [9.81, 5.041, 22.85], [6.311, 8.82, 24.242], [6.309, 10.295, 22.86], [1.062, 6.156, 23.133], [5.974, 6.658, 18.776], [8.006, 3.578, 20.349], [4.557, 9.966, 24.675], [4.623, 9.927, 17.19], [9.815, 7.569, 22.65], [2.811, 3.574, 24.251], [6.31, 3.577, 24.246], [8.058, 2.281, 24.622], [2.836, 2.6, 20.509], [9.808, 3.575, 24.248], [9.812, 10.295, 22.854], [2.887, 6.447, 18.982], [4.54, 0.141, 19.012], [8.116, 3.599, 18.148], [4.562, 2.279, 24.626], [6.106, 3.934, 18.65], [6.515, 7.508, 20.575], [1.06, 0.91, 23.148], [9.807, 2.592, 20.504], [1.024, 6.333, 20.884], [1.06, 7.52, 24.608], [9.788, 7.802, 20.438], [1.06, 4.719, 24.666], [1.172, 5.102, 19.126], [9.114, 1.572, 18.799], [5.961, 9.239, 19.588], [6.31, 5.042, 22.845], [8.063, 7.526, 24.604], [6.305, 2.322, 22.666], [2.812, 5.039, 22.852], [2.673, 7.642, 20.562], [8.061, 6.16, 23.131], [1.12, 3.675, 20.714], [4.562, 4.723, 24.667], [8.125, 6.39, 20.985], [2.81, 8.817, 24.241], [0.963, 1.152, 20.836], [7.891, 10.378, 19.462], [1.056, 2.276, 24.623], [4.586, 6.573, 20.985], [7.72, 9.811, 17.467], [1.032, 8.818, 20.76], [6.312, 7.572, 22.652], [0.902, 0.16, 17.317], [4.583, 3.806, 20.809], [2.836, 1.312, 18.95], [9.8, 9.547, 19.202], [8.16, 2.488, 16.503], [4.564, 7.526, 24.604], [8.069, 8.849, 20.804], [6.262, 2.597, 20.557], [2.81, 10.294, 22.857], [9.748, 7.289, 15.887], [4.529, 1.191, 21.002], [4.561, 6.158, 23.131], [1.239, 10.332, 19.264], [9.391, 0.532, 16.709], [0.862, 5.354, 17.05], [6.105, 8.355, 17.281], [10.323, 4.685, 13.463], [8.244, 7.878, 14.365], [10.023, 1.741, 14.638], [8.96, 3.729, 14.815], [5.0, 5.691, 13.344], [2.19, 9.155, 14.919], [10.014, 3.912, 18.872], [6.296, 1.299, 19.013], [7.176, 7.337, 12.501], [8.711, 5.083, 16.802], [5.862, 1.118, 15.316], [2.26, 2.659, 16.014], [2.916, 3.973, 18.865]]}, "structure_after_r2SCAN": {"cell_angstrom": [10.5, 10.5, 30.0], "elements": "O O Si O Si O Si O O O O Si O Si O O Si O O O O O O Si O O O O Si O O O Si Si Si O O Si O O Si O Si O O Si Si O O Si O Si Si O Si Si O O O O O O O O O O O Si O O Si Si Hf O O Hf O Hf Hf O O O O O O Hf O Hf O O O O O Hf Hf O Hf Hf O O Hf Hf O O Hf Hf Hf O O Hf O Hf O O O O O O Hf Hf O O O Hf O Hf O O O O O O O O O O O O Hf O O O Hf Hf Gd O Gd O Gd O Gd Cs Cs O O O O Cs Cs O", "tags": "1110001100010010101011111100111101111010010011000101000010111001101101012222221122122222112122221221112112112121112222121212112111211111211211211111111111111111", "positions_angstrom": [[7.235, 2.819, 10.613], [3.158, 5.655, 10.127], [0.044, 5.359, 12.099], [10.055, 2.446, 9.121], [4.059, 4.326, 6.171], [10.076, 6.903, 7.962], [2.318, 6.784, 10.912], [8.132, 1.188, 12.593], [9.13, 8.247, 6.084], [6.52, 6.773, 7.925], [8.006, 0.011, 6.016], [4.436, 8.854, 10.704], [5.602, 4.932, 6.105], [1.937, 6.441, 5.863], [1.282, 7.487, 9.899], [5.473, 0.71, 6.753], [9.573, 5.763, 16.895], [7.048, 4.171, 8.157], [7.102, 5.354, 10.54], [9.766, 10.467, 7.869], [9.321, 0.374, 10.321], [5.546, 7.946, 10.005], [3.711, 9.602, 9.455], [2.962, 0.541, 9.507], [4.945, 3.888, 9.769], [9.305, 6.415, 11.912], [3.003, 5.303, 5.325], [2.064, 6.485, 7.488], [9.292, 0.456, 13.476], [6.132, 7.226, 15.082], [2.121, 3.375, 9.541], [9.745, 6.3, 18.448], [3.913, 1.186, 6.597], [7.855, 6.663, 11.167], [6.588, 4.042, 9.737], [4.979, 9.938, 11.761], [1.473, 6.211, 12.169], [9.46, 9.825, 6.379], [7.406, 3.598, 13.259], [7.665, 1.368, 8.21], [1.809, 9.397, 6.12], [8.092, 7.68, 9.897], [6.841, 5.403, 7.102], [6.835, 9.361, 8.129], [8.662, 9.743, 14.346], [0.612, 3.163, 10.14], [6.793, 7.977, 8.984], [0.389, 10.054, 5.595], [3.007, 0.001, 5.888], [4.303, 0.925, 12.123], [3.948, 2.685, 5.878], [3.442, 4.312, 9.253], [1.074, 7.456, 8.323], [0.328, 6.162, 5.558], [9.141, 1.09, 8.885], [9.542, 6.713, 6.436], [3.357, 0.84, 13.373], [3.537, 4.511, 7.651], [3.666, 1.408, 10.682], [5.576, 1.923, 12.416], [0.08, 4.591, 10.649], [3.166, 1.264, 8.043], [1.465, 8.93, 7.683], [0.594, 2.146, 11.412], [3.379, 7.868, 11.487], [2.218, 7.992, 5.358], [-0.007, 10.354, 12.502], [7.112, 2.411, 12.21], [8.254, 5.712, 6.322], [1.448, 0.176, 10.032], [6.946, 0.243, 7.259], [0.262, 0.584, 11.071], [9.402, 8.308, 23.961], [2.398, 1.811, 22.392], [7.647, 4.215, 24.388], [7.65, 0.401, 22.872], [9.396, 1.813, 22.389], [4.149, 0.401, 22.876], [4.164, 4.662, 19.069], [7.6, 0.644, 20.83], [2.398, 7.059, 22.376], [0.65, 9.453, 24.393], [2.718, 8.758, 19.275], [7.653, 9.457, 24.394], [9.4, 4.532, 22.573], [5.9, 8.31, 23.965], [5.898, 9.786, 22.583], [0.651, 5.647, 22.856], [5.545, 6.145, 18.543], [7.566, 3.061, 20.129], [4.146, 9.456, 24.398], [4.227, 9.463, 16.951], [9.405, 7.059, 22.373], [2.4, 3.064, 23.974], [5.899, 3.068, 23.969], [7.647, 1.771, 24.345], [2.43, 2.091, 20.266], [9.398, 3.065, 23.971], [9.401, 9.786, 22.577], [2.466, 5.928, 18.708], [4.153, -0.368, 18.781], [7.685, 3.206, 17.954], [4.151, 1.769, 24.349], [5.665, 3.435, 18.402], [6.109, 7.005, 20.315], [0.65, 0.4, 22.871], [9.386, 2.099, 20.266], [0.64, 5.814, 20.644], [0.649, 7.011, 24.331], [9.395, 7.336, 20.219], [0.65, 4.209, 24.389], [0.767, 4.576, 18.906], [8.735, 1.09, 18.597], [5.58, 8.744, 19.335], [5.9, 4.532, 22.568], [7.652, 7.017, 24.327], [5.895, 1.812, 22.389], [2.401, 4.529, 22.575], [2.277, 7.109, 20.3], [7.65, 5.65, 22.854], [0.718, 3.16, 20.457], [4.151, 4.214, 24.39], [7.719, 5.898, 20.708], [2.399, 8.308, 23.964], [0.571, 0.652, 20.606], [7.504, 9.879, 19.213], [0.645, 1.766, 24.346], [4.169, 6.052, 20.723], [7.388, 9.314, 17.209], [0.658, 8.301, 20.516], [5.902, 7.062, 22.375], [0.601, -0.377, 17.126], [4.17, 3.29, 20.558], [2.45, 0.791, 18.739], [9.422, 9.083, 19.006], [7.904, 2.168, 16.306], [4.153, 7.016, 24.327], [7.66, 8.337, 20.525], [5.839, 2.075, 20.306], [2.399, 9.784, 22.58], [9.45, 6.822, 15.706], [4.136, 0.679, 20.743], [4.15, 5.648, 22.854], [0.883, 9.814, 19.068], [9.105, 0.147, 16.55], [0.35, 4.739, 16.803], [5.725, 7.862, 17.038], [10.374, 4.501, 13.402], [7.994, 7.614, 14.243], [9.901, 1.474, 14.578], [8.972, 3.543, 14.799], [4.877, 5.379, 13.104], [2.034, 8.829, 14.677], [9.556, 3.479, 18.713], [5.901, 0.793, 18.749], [6.975, 7.271, 12.332], [8.213, 4.793, 16.758], [5.712, 0.643, 15.187], [2.12, 2.137, 15.842], [2.502, 3.456, 18.632]]}, "run_times": ["melt and quench of 2 cells with the learned potential PET-MAD, 64 runs (160 atoms): 2,176 to 5,678 s each on 4 vCPUs (AMD EPYC, Intel Xeon).", "r²SCAN relaxation in VASP, 126 runs (160 atoms): 1,190 to 7,216 s each on 16 vCPUs (AMD EPYC, Intel Xeon).", "HSE06 single point in VASP, 4 runs (160 atoms): 1,273 to 1,780 s each on 16 vCPUs (AMD EPYC, Intel Xeon)."]}